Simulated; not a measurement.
{"formula": "NiGa2S4", "space_group": "C2", "property": "magnetic ground state among collinear orders", "method": {"name": "r²SCAN", "program": "dft", "known_error": "On insulators without a U in our tests, it told rightly whether a magnet has a net moment or is an antiferromagnet in 124 of 135, missed measured ordered moments by 0.4 μB on average, and gave an order to 9 of 22 that really have none. Its competing phases and elements may have used any of our builds. Put on one zero, their energies agreed within 0.13 meV per atom in nine of ten, but about one magnetic run in fifty ended in another state."}, "notes": ["The moments are spins alone, and a site's is that within a sphere whose radius is about 0.4 of its atom's shortest bond.", "A label such as S2 counts that element's sites, in the structure's order."], "caution": "Some of these results are doubtful; see the notes after them.", "structure": {"cell": {"a": 11.818, "b": 5.039, "c": 5.245, "beta": 113.43}, "sites": [["Ni", "2a", 0, 0, 0], ["Ga", "4c", 0.249, 0.4702, 0.2469], ["S", "4c", 0.1201, 0.7153, 0.8764], ["S", "4c", 0.1235, 0.2181, 0.3874]], "relaxed_in": "r²SCAN", "starting_structure": "a calculated one from the Alexandria database"}, "values": {"magnetic_order": "antiferromagnetic", "kind_of_order_is_decided_in_this_method": true, "net_moment_μB_per_formula_unit": 0.0, "site_moments_μB": {"Ni": [1.37, -1.37], "S2": [0.05, -0.05], "S1": [0.08, -0.08]}, "list_of_orders_from_another_structure_or_filling": [{"order": "an order that has the ground state's share of opposed spins among its nearest pairs (spins opposed in half of the Ni–Ni pairs at 5.12 Å and half at 6.61 Å)", "energy_meV_per_magnetic_atom": -63}, {"order": "spins opposed in all of the Ni–Ni pairs at 5.12 Å and half at 6.61 Å", "energy_meV_per_magnetic_atom": -1.7}, {"order": "parallel spins", "energy_meV_per_magnetic_atom": 0}, {"order": "spins opposed in none of the Ni–Ni pairs at 5.12 Å and all at 6.61 Å", "energy_meV_per_magnetic_atom": 6.7}]}, "ground_state": {"method": "r²SCAN", "program": "dft", "energy_above_hull_meV_per_atom": 53}, "notes_on_the_results": {"notes": ["By their coarse meshes of k-points, the list's energies can be several meV off.", "The crystal's relaxation began in space group I-42m with 7 atoms in the primitive cell, and didn't keep that symmetry.", "The crystal lies 53 meV per atom above another structure of this formula, one from the Materials Project in space group P-3m1.", "Spins are opposed in all of the Ni–Ni pairs at 5.04 Å and in none at 5.25 Å. The spins form alternating (1 −1 0) layers, 4.6 Å apart. In the usual tetragonal axes of the undistorted crystal, they are (101) layers.", "This is the lowest state found from five collinear starts and from another calculation's result. The list's distances and energies, per Ni, are from rougher runs with fewer k-points, on the structure to which parallel spins first relaxed. With the two compared states relaxed and with the full k-points, this state lies 16.6 meV per Ni below parallel spins. The two may differ in their structure, moments or orbitals as well as their order, so that needn't be a coupling of the spins, and the lead may be smaller. The list leaves out the state without moments, which lies at +594. In the list, the state at 0 is a metal.", "Parallel spins end 155 meV per Ni lower from a later start than from an earlier one, which may come from another structure, other moments or another filling of the orbitals.", "The list is from before parallel spins reached their lowest state, so its energies needn't measure the coupling of the ground state's spins.", "Without a U, the gap in r²SCAN of a compound with moments on an open d shell can be several times too narrow.", "The search for the ground state also went on from the structure and moments of another calculation of this crystal, which had ended lower than its usual starts, and whose times aren't counted here."]}}